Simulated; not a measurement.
{"step": "N–H + H in a bond of the channel → bare N + H₂, in a cell of charge −1", "site": "a dangling bond on N, backed by two Si", "place": "1.9 Å into the amorphous SiO₂ from interface 2, Si(001) under nitrided SiO₂", "stack": "nitrided SiO₂ on Si(001)", "series": ["H that takes the H off one passivated site (at H146, a dangling bond on N, backed by two Si) in a stack of nitrided SiO₂ on Si(001), by that H"], "model": "The clean cell has 262 atoms and is 12.2 × 12.2 Å in the plane. It repeats 18 Å of Si and 12 Å of amorphous SiO₂, with no vacuum. In the plane the Si has r²SCAN's lattice constant (a = 5.444 Å). The film is one small, fully bonded network of about 2.3 g/cm³, which stands in for the glass. It has six N atoms near interface 1 and three near interface 2, but its band edges and permittivity are taken as the pure oxide's. The channel's atoms with one, two and three bonds to O or N number 4, 4 and 2 at interface 1, and 4, 6 and 1 at interface 2. The cell is one of 48 networks that were annealed by switching bonds under a model of springs, with five H atoms on chosen sorts of site. The learned potential PET-MAD relaxed the lowest, and r²SCAN chose among eight for a low energy, a clean gap, a small field in the channel and a usual density. The cell was aged until 47 anneals and pushes with PET-MAD proposed nothing that r²SCAN put 0.01 eV lower. r²SCAN then relaxed its atoms and its period. A real interface has many local structures, and this is only one.", "method": "Plane-wave PAW DFT in our DFT code, with waves that fade out about a cutoff of 510 eV and end at 561, the one k-point (¼, ¼, ¼) and 0.01 eV of Gaussian smearing. A model of springs sketched routes for this step, with its possible partners and the sides from which they meet. PET-MAD and another learned potential followed those, and proposed 2 routes. The meta-GGA r²SCAN took a single point at each one's top, and relaxed the ends of each, with all atoms free in a fixed lattice. It ran a climbing-image nudged elastic band of five inner images on 2 of them, and the one with about the lowest top is given, with a preference for the named bonds and for low ends. That path dipped under an end, so it was run again from the dip. The screened hybrid HSE06 then relaxed that route's ends and band again. The values in the double range-separated hybrid HISS are single points on HSE06's structures. A charge's periodic images are removed by this study's own solution of Komsa and Pasquarello's model for layered dielectrics. A band edge is the bulk's in the same functional, lined up by the potential in its layer. Every functional's start, top and end were solved with a search for lower electronic states. This is one step at one site of one model, and another mechanism can be lower. The energies have no vibrations, tunnelling or temperature.", "known_errors": "Against 10 measured activation energies of H₂'s reaction with dangling bonds and of the H's loss, with zero-point terms, HSE06 was 0.35 eV off on average (16% of their size). That missed our marks, but beat predicting no change between like cases. The others' mean misses were: HISS 0.36 eV (17%), r²SCAN 0.39 eV (18%). At the Si and Ge of a channel, its barriers counted from H₂ in the gas were on average 0.33 eV too low (21%), and its energies to free an H atom 0.48 eV too high (18%). Some of the measured barriers count from H₂ dissolved in the oxide, which could move that first error by 0.1 eV (6%) either way. Those are all in Si, SiGe, SiC or SiO₂, and no other material's, passivant's or step's energy was checked. In 162 cases drawn at random, a wider search from another seed found a top over 0.1 eV lower in r²SCAN for 11, by up to 1.05 eV (65% of its barrier). In 124 cases, VASP's r²SCAN barrier on the same structures differed by 0.01 eV on average (0.9%). A site alone was relaxed once from the clean stack's structure, with no search for lower forms. ", "notes": ["In HSE06 and r²SCAN H264 starts on Si19 alone, and not midway in a bond."], "conventions": "The reaction energy is the end's less the start's. Each is this route's own local minimum, with the reactants or the products side by side, and their lowest form can lie well under it. Atoms keep their numbers in the clean stack, but for added ones and the site's own H, which follow those, and z runs across the layers. Each near atom is given in one periodic image, so a bond may cross the cell's edge. An IAO charge is an atom's charge in our DFT code's intrinsic atomic orbitals. This thin cell's gap is wider than the bulk's, so it can hold a carrier on atoms that it would leave in a thick layer.", "bonds_in_HSE06": {"broken": ["Si19–H264", "N145–H263"], "formed": ["H263–H264"]}, "barrier_eV": {"HSE06": 1.23, "HISS": 1.33, "r²SCAN": 1.16}, "reverse_barrier_eV": {"HSE06": 0.12, "HISS": 0.21, "r²SCAN": 0.12}, "reaction_energy_eV": {"HSE06": 1.11, "HISS": 1.11, "r²SCAN": 1.05}, "eV over the neutral dangling bond alone, H₂ in the gas and an electron at the conduction edge of Si": {"start": {"HSE06": -1.55, "HISS": -1.54}, "top": {"HSE06": -0.32, "HISS": -0.21}, "end": {"HSE06": -0.44, "HISS": -0.43}}, "agreement_of_the_functionals": {"spread_of_the_barrier": "0.17 eV, or 14% of HSE06's barrier", "all_give_the_reaction_energy_one_sign": true}, "paths": {"HSE06": {"distance_along_it_angstrom": [0.0, 0.56, 1.12, 1.71, 2.24, 2.88, 2.91], "uncorrected_energy_eV": [0.0, 0.07, 0.28, 0.64, 1.18, 1.05, 1.05], "lengths_angstrom": {"Si4–H264": [2.9, 2.92, 2.88, 2.68, 2.55, 2.75, 2.74], "Si17–H264": [2.45, 2.44, 2.39, 2.25, 2.32, 2.3, 2.3], "Si19–H264": [1.62, 1.62, 1.63, 1.86, 2.21, 2.3, 2.3], "N145–H263": [1.01, 1.01, 1.01, 1.04, 1.39, 1.92, 1.92], "H263–H264": [3.06, 2.61, 2.09, 1.56, 0.94, 0.77, 0.77]}}, "r²SCAN": {"distance_along_it_angstrom": [0.0, 0.45, 0.95, 1.4, 1.8, 2.27, 2.91], "uncorrected_energy_eV": [0.0, 0.04, 0.2, 0.42, 0.68, 1.11, 0.98], "lengths_angstrom": {"Si4–H264": [2.92, 2.95, 2.93, 2.85, 2.68, 2.57, 2.74], "Si17–H264": [2.48, 2.47, 2.44, 2.38, 2.27, 2.33, 2.31], "Si19–H264": [1.62, 1.62, 1.62, 1.65, 1.87, 2.2, 2.32], "N145–H263": [1.01, 1.01, 1.01, 1.02, 1.05, 1.38, 1.91], "H263–H264": [3.09, 2.76, 2.29, 1.86, 1.49, 0.95, 0.77]}}}, "hydrogen's_vibrations_in_r²SCAN": {"moving_atoms_with_all_others_held": ["H263", "H264"], "harmonic_modes_per_cm": {"start": [407, 617, 855, 1126, 1492, 3427], "top": ["631i", 429, 812, 1188, 1504, 1716], "end": [484, 623, 746, 767, 1021, 3749]}, "zero_point_energy_to_add_eV": {"barrier": {"H": -0.141, "D": -0.1}, "reverse_barrier": {"H": -0.108, "D": -0.076}, "reaction_energy": {"H": -0.033, "D": -0.023}}}, "rates": {"about": "Estimates as (kT/h) exp(−barrier/kT), with any zero-point term above, and with no entropy or tunnelling. They are for atoms that already lie as at that end, so the supply of a reactant isn't in them. A barrier under 0.15 eV has none, nor has a path with no top between its ends, or an end that is held or that lies over a dip. The isotope ratio is from the harmonic partition functions of the modes above. An error of 0.1 eV is a factor of 18 at 125 °C, and of 6 at 400 °C.", "forward at 125 °C": {"log10_per_second": {"HSE06": -0.9, "HISS": -2.1, "r²SCAN": 0.0}, "spread_in_decades": 2.1, "rate_over_that_with_D_for_every_moving_H": 3.7}, "forward at 400 °C": {"log10_per_second": {"HSE06": 5.0, "HISS": 4.2, "r²SCAN": 5.5}, "spread_in_decades": 1.3, "rate_over_that_with_D_for_every_moving_H": 2.4}}, "electrons_in_HSE06": {"gap of Si, eV": 1.13, "start": {"iao_charges": {"H263": 0.32, "H264": -0.23, "N145": -1.08, "Si4": 1.06, "Si17": -0.18}, "localised orbitals over the valence edge of Si": [{"eV": 0.59, "spin": "both", "filling": 1.0, "largest_shares": {"Si30": 0.2, "H264": 0.14, "Si19": 0.08, "Si8": 0.06}}]}, "top": {"iao_charges": {"H263": 0.16, "H264": -0.24, "N145": -1.16, "Si4": 1.08, "Si17": -0.17}, "localised orbitals over the valence edge of Si": [{"eV": -0.06, "spin": "both", "filling": 1.0, "largest_shares": {"N145": 0.15, "H264": 0.14, "Si30": 0.06, "Si19": 0.05}}]}, "end": {"iao_charges": {"H263": 0.07, "H264": -0.07, "N145": -1.22, "Si4": 1.09, "Si17": -0.19}, "localised orbitals over the valence edge of Si": [{"eV": -1.09, "spin": "both", "filling": 1.0, "largest_shares": {"N145": 0.23}}, {"eV": -0.53, "spin": "both", "filling": 1.0, "largest_shares": {"N145": 0.14, "Si3": 0.04, "Si12": 0.04, "Si13": 0.03}}]}}, "ends_in_HSE06": {"start": [{"atom": "H263", "bonds_angstrom": {"N145": 1.011}}, {"atom": "H264", "bonds_angstrom": {"Si19": 1.618}}, {"atom": "N145", "bonds_angstrom": {"H263": 1.011, "Si167": 1.701, "Si170": 1.714}, "bond_angles_degrees": [114.2, 115.4, 130.3]}, {"atom": "Si4", "bonds_angstrom": {"O188": 1.627, "O242": 1.641, "Si17": 2.333, "Si15": 2.336}, "bond_angles_degrees": [95.9, 103.6, 107.4, 109.7, 116.6, 123.6]}, {"atom": "Si17", "bonds_angstrom": {"Si7": 2.327, "Si4": 2.333, "Si28": 2.338, "Si23": 2.357}, "bond_angles_degrees": [102.2, 104.3, 108.8, 112.2, 112.4, 117.2]}], "end": [{"atom": "H263", "bonds_angstrom": {"H264": 0.772}}, {"atom": "H264", "bonds_angstrom": {"H263": 0.772}}, {"atom": "N145", "bonds_angstrom": {"Si167": 1.634, "Si170": 1.636}, "bond_angles_degrees": [130.9]}, {"atom": "Si4", "bonds_angstrom": {"O242": 1.62, "O188": 1.621, "Si15": 2.328, "Si17": 2.334}, "bond_angles_degrees": [94.8, 107.5, 109.6, 111.6, 112.2, 120.7]}, {"atom": "Si17", "bonds_angstrom": {"Si4": 2.334, "Si23": 2.345, "Si7": 2.349, "Si28": 2.361}, "bond_angles_degrees": [101.7, 103.7, 109.4, 112.6, 114.5, 115.2]}]}, "near_atoms_in_HSE06_angstrom": {"start": {"H264": [0.31, -0.19, 0.21], "H263": [-0.82, 0.7, -2.48], "Si19": [1.54, 0.49, 1.01], "Si17": [-1.77, -0.52, 1.46], "N145": [0.14, 0.4, -2.48], "O188": [-0.81, 2.2, -0.32], "Si4": [-2.13, 1.36, 0.13], "Si170": [0.36, -1.27, -2.19], "O193": [-0.79, -2.01, -1.32], "Si9": [0.77, 2.46, -0.01], "Si28": [0.06, 0.06, 2.79], "O237": [1.82, -1.53, -1.51], "Si7": [-1.54, -2.39, 0.08], "Si8": [2.78, -1.06, -0.24], "O242": [-2.76, 0.84, -1.3], "Si167": [1.29, 1.63, -2.73], "O224": [1.42, 2.69, -1.5], "O257": [2.71, 0.88, -2.85], "O259": [0.25, -2.04, -3.62], "O254": [-3.04, -2.92, -0.34], "Si154": [-3.9, 0.22, -2.26], "O217": [-3.27, -1.05, -3.07], "Si15": [-3.09, 3.06, 1.41], "Si23": [-3.67, -1.09, 2.74], "O261": [0.95, 2.5, -4.07], "O256": [-1.92, 1.32, -5.11], "O231": [-0.19, -0.57, -5.78]}, "top, those over 0.1 Å from the start": {"H264": [0.0, 0.0, 0.0], "H263": [0.02, 0.26, -0.91], "Si19": [1.77, 0.65, 1.14], "N145": [0.14, 0.35, -2.29], "O188": [-0.81, 2.27, -0.21], "O193": [-0.78, -2.11, -1.35], "O237": [1.78, -1.62, -1.43], "O242": [-2.83, 0.9, -1.25], "Si167": [1.22, 1.56, -2.7], "O261": [0.87, 2.44, -4.04]}, "end, those over 0.1 Å from the start": {"H264": [0.04, -0.27, 0.14], "H263": [0.03, 0.08, -0.55], "Si19": [1.86, 0.68, 1.19], "O188": [-0.77, 2.14, -0.15], "Si28": [0.1, 0.04, 2.69], "O237": [1.75, -1.57, -1.42], "O242": [-2.84, 0.89, -1.23], "Si167": [1.2, 1.56, -2.73], "O257": [2.73, 0.98, -2.86]}}, "other_routes_in_r²SCAN": ["Its top lies 0.13 eV over the given one's."], "run_times": ["r²SCAN relaxation in our DFT code (262 atoms): 54 s on 16 vCPUs (AMD EPYC).", "r²SCAN single point with a search for lower states in our DFT code, 5 runs (261 to 263 atoms): 115 to 238 s each on 16 vCPUs (AMD EPYC, Intel Xeon).", "sketches of the reaction's routes from a model of springs: 3 s on 2 vCPUs (AMD EPYC).", "searches for saddles and their ends with a learned potential, and not DFT (263 atoms): 46 s on one shared H100.", "r²SCAN single point in our DFT code, 2 runs (263 atoms): 53 to 65 s each on 16 vCPUs (Intel Xeon).", "r²SCAN relaxation of a reaction's end in our DFT code, 7 runs (261 to 263 atoms): 80 to 327 s each on 16 vCPUs (AMD EPYC, Intel Xeon).", "search of the reaction's routes with the learned potential PET-MAD (263 atoms): 834 s on 16 vCPUs (AMD EPYC).", "r²SCAN elastic band in our DFT code, 3 runs (263 atoms): 725 to 2,199 s each on 16 vCPUs (AMD EPYC, AMD EPYC 9755, Intel Xeon).", "HSE06 relaxation in our DFT code (262 atoms): 19 s on one H200.", "HSE06 single point with a search for lower states in our DFT code (262 atoms): 33 s on one H200.", "HSE06 relaxation of a reaction's end in our DFT code, 2 runs (263 atoms): 466 to 695 s each on 16 vCPUs (AMD EPYC 9755).", "HSE06 elastic band in our DFT code (263 atoms): 2,645 s on 32 vCPUs (AMD EPYC).", "HSE06 single point with a search for lower states in our DFT code, 4 runs (261 to 263 atoms): 43 to 49 s each on one H100.", "HSE06 relaxation of a reaction's end in our DFT code (261 atoms): 24 s on one H200.", "HISS single point with a search for lower states in our DFT code, 3 runs (263 atoms): 52 to 63 s each on one H100.", "HISS single point with a search for lower states in our DFT code, 2 runs (261 to 262 atoms): 62 to 87 s each on one H200.", "r²SCAN displacements of hydrogen in our DFT code, 3 runs (263 atoms): 470 to 537 s each on 16 vCPUs (Intel Xeon)."]}